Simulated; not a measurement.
{"formula": "Sc4PdPt2", "space_group": "R-3m", "property": "electric field gradients and quadrupole couplings", "method": {"name": "r²SCAN", "program": "our DFT code", "known_error": "These runs use's own PAW data, which differ from the ground state's."}, "notes": ["The gradients are for atoms at rest. Vzz is the tensor's principal value of largest size. A coupling is the size of eQVzz/h, for the isotope's tabulated quadrupole moment Q (Stone, IAEA, INDC(NDS)-0833, 2021). A site's number counts its element's sites in the structure's order.", "Spin–orbit coupling is left out, which can move the gradients at and beside Pt. In our tests it moved some heavy elements' by next to nothing, and Bi's in Bi₂Se₃ by over half.", "We haven't compared a gradient at Pt with measurement, so the known error doesn't cover it."], "caution": "Some of these results are doubtful; see the notes after them.", "structure": {"cell": {"a": 4.606, "c": 22.335}, "sites": [["Sc", "6c", 0, 0, 0.1275], ["Sc", "6c", 0, 0, 0.3781], ["Pd", "3a", 0, 0, 0], ["Pt", "6c", 0, 0, 0.2511]], "relaxed_in": "r²SCAN", "starting_structure": "a calculated one from the Alexandria database"}, "values": {"sites": {"Sc1": {"Vzz_1e21_V_per_m2": -3.36, "asymmetry": 0.0, "isotope": "45Sc", "quadrupole_coupling_size_MHz": 17.9, "highest_NQR_line_MHz": 3.83}, "Sc2": {"Vzz_1e21_V_per_m2": 3.39, "asymmetry": 0.0, "isotope": "45Sc", "quadrupole_coupling_size_MHz": 18.1, "highest_NQR_line_MHz": 3.87}, "Pd": {"Vzz_1e21_V_per_m2": 0.17, "asymmetry": 0.0, "isotope": "105Pd", "quadrupole_coupling_size_MHz": 2.73, "highest_NQR_line_MHz": 0.819}, "Pt": {"Vzz_1e21_V_per_m2": 3.17, "asymmetry": 0.0, "Vzz_axis": "along c (towards a neighbouring Sc)"}}}, "ground_state": {"method": "r²SCAN", "program": "our DFT code", "energy_above_hull_meV_per_atom": 12, "magnetic_order": "none"}, "notes_on_the_results": {"notes": ["By Löwdin's projections in our DFT code, Pt's d orbitals hold 8.99 electrons, and dxy + dx²−y² − (dxz + dyz)/2 − dz² is +0.01, with z along the axis of Vzz. These counts move charge from anions to cations, so they compare only between sites with like neighbours, and to about 0.03 electron. A positive imbalance makes Vzz more positive, but uneven p orbitals, which aren't counted, often outweigh it.", "The gradient at Pd and Pt is what is left of large parts that cancel. In our repeats of gradients over 0.3 × 10²¹ V/m² that passed our other checks, our DFT code's and VASP's sizes differed by over a quarter at 3 of 36 sites of Pd.", "At Sc1, Sc2 and Pd, a coarser mesh of k-points may change the gradient by up to a quarter, or by 0.04 × 10²¹ V/m² where it is small."]}, "run_times": {"this_property": ["Our DFT code, r²SCAN single point with electric field gradients (7 atoms, 2,916 k-points): 84 s on 4 vCPUs (Intel Xeon).", "Our DFT code, r²SCAN single point with electric field gradients on a coarser k-mesh as a check (7 atoms, 1,372 k-points): 73 s on 4 vCPUs (Intel Xeon).", "Our DFT code, r²SCAN single point (7 atoms, 864 k-points): 22 s on 4 vCPUs (AMD EPYC).", "Together these used 12 vCPU-minutes."]}}